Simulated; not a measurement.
{"formula": "SrRhPtGe2", "space_group": "P4/nmm", "property": "electric field gradients and quadrupole couplings", "method": {"name": "r²SCAN", "program": "dft", "known_error": "These runs use's own PAW data, which differ from the ground state's."}, "notes": ["The gradients are for atoms at rest. Vzz is the tensor's principal value of largest size. A coupling is the size of eQVzz/h, for the isotope's tabulated quadrupole moment Q (Stone, IAEA, INDC(NDS)-0833, 2021). A site's number counts its element's sites in the structure's order.", "Spin–orbit coupling is left out, which can move the gradients at and beside Pt. In our tests it moved some heavy elements' by next to nothing, and Bi's in Bi₂Se₃ by over half.", "We haven't compared a gradient at Pt with measurement, so the known error doesn't cover it."], "caution": "Some of these results are doubtful; see the notes after them.", "values": {"sites": {"Sr": {"Vzz_1e21_V_per_m2": 1.16, "asymmetry": 0.0, "isotope": "87Sr", "quadrupole_coupling_size_MHz": 8.56, "highest_NQR_line_MHz": 1.43}, "Rh": {"Vzz_1e21_V_per_m2": 1.05, "asymmetry": 0.0}, "Pt": {"Vzz_1e21_V_per_m2": -6.1, "asymmetry": 0.0, "Vzz_axis": "along c (towards a neighbouring Ge)"}, "Ge1": {"Vzz_1e21_V_per_m2": -9.0, "asymmetry": 0.0, "isotope": "73Ge", "quadrupole_coupling_size_MHz": 42.7, "highest_NQR_line_MHz": 7.11}, "Ge2": {"Vzz_1e21_V_per_m2": -2.34, "asymmetry": 0.0, "isotope": "73Ge", "quadrupole_coupling_size_MHz": 11.1, "highest_NQR_line_MHz": 1.85}}}, "structure": {"origin_choice": 2, "cell": {"a": 4.315, "c": 10.29}, "sites": [["Sr", "2c", 0.25, 0.25, 0.2516], ["Rh", "2a", 0.75, 0.25, 0], ["Pt", "2c", 0.25, 0.25, 0.6276], ["Ge", "2b", 0.75, 0.25, 0.5], ["Ge", "2c", 0.25, 0.25, 0.8791]], "relaxed_in": "r²SCAN", "starting_structure": "a guess, made by putting other elements into another crystal's structure, and relaxing or resizing it with learned potentials"}, "ground_state": {"method": "r²SCAN", "program": "dft", "energy_above_hull_meV_per_atom": 6, "magnetic_order": "none"}, "notes_on_the_results": {"notes": ["At Pt, a coarser mesh of k-points changes the gradient by 6%.", "By Löwdin's projections in the DFT code, Pt's d orbitals hold 8.98 electrons, and dxy + dx²−y² − (dxz + dyz)/2 − dz² is −0.08, with z along the axis of Vzz. These counts move charge from anions to cations, so they compare only between sites with like neighbours, and to about 0.03 electron. A positive imbalance makes Vzz more positive, but uneven p orbitals, which aren't counted, often outweigh it.", "The gradient at Pt is what is left of large parts that cancel.", "At Sr, Rh, Ge1 and Ge2, a coarser mesh of k-points may change the gradient by up to a quarter, or by 0.04 × 10²¹ V/m² where it is small."]}, "run_times": {"this_property": ["r²SCAN single point with electric field gradients (10 atoms, 2,048 k-points): 65 s on 4 vCPUs (Intel Xeon).", "r²SCAN single point with electric field gradients on a coarser k-mesh as a check (10 atoms, 968 k-points): 63 s on 4 vCPUs (Intel Xeon).", "r²SCAN single point (10 atoms, 486 k-points): 29 s on 4 vCPUs (AMD EPYC).", "Together these used 10 vCPU-minutes."]}}